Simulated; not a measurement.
{"formula": "CaWB4", "space_group": "P6/mmm", "property": "relaxed structure and formation energy", "method": {"name": "r²SCAN", "program": "dft", "known_error": "On alloys and other crystals with few anions or none in our tests, it missed measured formation enthalpies by 0.05 eV per atom and volumes by 1.5% on average. Its competing phases and elements may have used any of our builds. Put on one zero, their energies agreed within 0.13 meV per atom in nine of ten, but about one magnetic run in fifty ended in another state."}, "notes": ["A learned potential took the relaxation's first steps, and DFT finished it. No distortion of lower symmetry was looked for, except any that an order of spins or orbitals brings, so the crystal may be unstable against one.", "The values with spin–orbit coupling rest on a further run, with no atom moved. All the others leave it out.", "The hull is built from a list of measured and predicted phases of these elements, in the same method. Most of those were relaxed by a learned potential and then loosely by DFT, which in a few left the potential's cell as it was.", "In our tests the cohesive energies of 22 transition metals missed by 0.4 eV per atom on average, and a compound carries its elements' errors in proportion.", "The states at the Fermi level are averaged over about 0.1 eV.", "The formation energy is relative to fcc Ca, bcc W and α-rhombohedral B.", "Our list of phases has no other structure of this formula, so none was compared."], "structure": {"cell": {"a": 3.058, "c": 7.393}, "sites": [["Ca", "1a", 0, 0, 0], ["W", "1b", 0, 0, 0.5], ["B", "4h", "1/3", "2/3", 0.2776]], "relaxed_in": "r²SCAN", "before_relaxation": {"source": "a calculated one from the Open Quantum Materials Database", "space_group": "P6/mmm", "cell": {"a": 3.066, "c": 7.384}, "sites": [["Ca", "1a", 0, 0, 0], ["W", "1b", 0, 0, 0.5], ["B", "4h", "1/3", "2/3", 0.276]]}}, "values": {"formation_energy_eV_per_atom": -0.344, "energy_above_hull_meV_per_atom": 83, "cohesive_energy_eV_per_atom": 6.15, "band_gap_eV": 0.0, "states_at_fermi_level_per_eV_per_atom": 0.17, "unenhanced_sommerfeld_coefficient_mJ_per_K2_per_mol_of_atoms": 0.4, "density_g_per_cm3": 7.41, "volume_Å3_per_atom": 9.98, "magnetic_order": "none", "formation_energy_with_spin_orbit_eV_per_atom": -0.335, "band_gap_with_spin_orbit_eV": 0.0, "states_at_fermi_level_with_spin_orbit_per_eV_per_atom": 0.17, "dimensions_of_bonding": 3, "is_polar": false, "nearest_neighbours_Å": {"B–B": 1.77, "W–B": 2.41, "Ca–B": 2.71}, "neighbours": {"Ca": "12 B at 2.71 Å and 6 Ca at 3.06 Å", "W": "12 B at 2.41 Å and 6 W at 3.06 Å", "B": "3 B at 1.77 Å, 3 W at 2.41 Å and 3 Ca at 2.71 Å"}, "shortest_distances_of_other_pairs_Å": {"Ca–W": 3.7}, "lowest_mixture_of_other_formulas": [{"formula": "CaB4", "space_group": "P4/mbm", "share_of_atoms": 0.417, "formation_energy_eV_per_atom": -0.466, "structure_is_from": "the Materials Project"}, {"formula": "CaWB3", "space_group": "P2_1/m", "share_of_atoms": 0.417, "formation_energy_eV_per_atom": -0.406, "structure_is_by_analogy": true}, {"formula": "WB", "space_group": "I4_1/amd", "share_of_atoms": 0.167, "formation_energy_eV_per_atom": -0.379, "structure_is_from": "the Materials Project"}], "energy_above_that_mixture_meV_per_atom": 83}, "notes_on_the_results": {"notes": ["No moments survive from a start with parallel spins.", "Its electrons could fill whole bands, but these overlap the next by at least 1.44 eV."]}, "run_times": {"relaxation_and_ground_state": ["The learned potential PET-MAD, first guess at the structure, which DFT may not use (6 atoms): 11 s on 4 vCPUs (Intel Xeon).", "r²SCAN single point, 4 runs (6 atoms): from 7 s (256 k-points, spin-polarised) to 12 s (720 k-points, light settings) on 4 vCPUs (Intel Xeon), summing to 33 s.", "r²SCAN relaxation, 2 runs (6 atoms): 14 s (1,792 k-points, 6 steps) and 23 s (720 k-points, 7 steps) on 4 vCPUs (Intel Xeon).", "r²SCAN single point with band energies (6 atoms, 1,014 k-points, bands at 260 k-points): 21 s on 4 vCPUs (Intel Xeon).", "r²SCAN single point with density of states (6 atoms, 400 k-points, 3,200-point k-mesh for the density of states): 9 s on 4 vCPUs (Intel Xeon).", "r²SCAN+SOC single point with density of states (6 atoms, 400 k-points, 3,200-point k-mesh for the density of states): 9 s on 16 vCPUs (AMD EPYC).", "Together these used 9.8 vCPU-minutes."]}}